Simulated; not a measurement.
{"formula": "RbGe3NbO9", "space_group": "P-6c2", "property": "second-order optical susceptibility", "method": {"name": "r²SCAN perturbation theory to third order, for the electrons at low frequency with the ions held", "program": "The DFT code, with our own scripts for the figures over directions", "known_error": "In our tests on 17 crystals with gaps over 1.5 eV in r²SCAN, a main entry was typically 15% from the one measured with infrared light and at worst 3 times it, in NaNO₂, and small entries were far rougher."}, "notes": ["The response has local fields but no excitons, and keeps r²SCAN's own gap, which is about 4.0 eV on its k-mesh, though a mesh can miss the band edges.", "d is half of χ⁽²⁾, in Voigt's notation with x along a and z along c. Symmetry, and Kleinman's at low frequency, gives the entries that aren't listed, and all change sign in the inverted crystal.", "A powder's d is Kurtz and Perry's root mean square over orientations, which ignores phase matching. The largest d is a size, without its sign.", "Miller's ratio is the powder's d over the cube of the mean linear susceptibility.", "A direction in square brackets is a lattice vector's.", "The remaining notes are on the crystal's structure and ground state.", "In a wide-gap oxide of Ti, V, Nb, Ta, Mo or W, the gap in r²SCAN is typically 0 to 15% below the measured edge of absorption, by our tests."], "values": {"powder_d_pm_per_V": 0.11, "largest_d_with_pump_and_harmonic_polarised_alike_pm_per_V": 0.16, "light_polarised_for_that_d": "along [1 −1 0]", "d_pm_per_V": {"d22": 0.16}, "refractive_indices_for_light_polarised": {"across c": 1.739, "along c": 1.839}, "miller_ratio_pm_per_V": 0.011}, "structure": {"cell": {"a": 7.072, "c": 10.218}, "sites": [["Rb", "2a", 0, 0, 0], ["Ge", "6k", 0.4539, 0.0442, 0.25], ["Nb", "2c", "1/3", "2/3", 0], ["O", "6k", 0.4031, 0.2641, 0.25], ["O", "12l", 0.1059, 0.4359, 0.1105]], "relaxed_in": "r²SCAN", "starting_structure": "a measured one from the Crystallography Open Database"}, "ground_state": {"method": "r²SCAN", "program": "dft", "energy_above_hull_meV_per_atom": 10, "magnetic_order": "none"}, "run_times": {"this_property": ["r²SCAN DFPT Raman tensors and χ⁽²⁾ with their ground state (28 atoms, 18 k-points, further k-points of its own for the field's response): 1.9 min on 16 vCPUs (AMD EPYC)."]}}